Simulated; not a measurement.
{"formula": "Rb3K3CrBr8", "space_group": "C2/m", "property": "effective masses", "method": {"name": "r²SCAN+U+rVV10 without spin–orbit coupling or phonons, as the bare bands' conductivity masses, averaged over each edge's carriers at 300 K", "program": "The DFT code and BoltzTraP2 26.3.1"}, "notes": ["A carrier's mass is the harmonic mean over directions.", "The distance to the next band is the least at one k-point, among the states within 0.1 eV of the edge.", "A density-of-states mass is that of one band with both spins which would hold as many carriers.", "The moments are held in their order, which a real crystal may have lost at 300 K. Another order, even of nearly the same energy, can halve or double a heavy mass.", "Values are capped at 50 mₑ. A heavier mass is only rough, and the interpolation's noise can make it far too light.", "These masses can depend strongly on the U, and with the same U two codes differed by a quarter in one of our tests. Real carriers in such a crystal may hop as small polarons, which are left out.", "Coordinates of k are in the reciprocal axes of the conventional cell.", "The remaining notes are on the crystal's structure and ground state.", "In our tests on five chlorides and bromides, the gap in r²SCAN with a U was up to 1.5 eV too narrow.", "r²SCAN+U+rVV10 can choose the wrong magnetic order, or give one to a crystal that really has none.", "With a U, an order of the d orbitals can distort a crystal far more than it really does."], "caution": "Some of these results are doubtful; see the notes after them.", "values": {"electron_mass_mₑ": 9.4, "electron_masses_by_direction_mₑ": {"along b": 5.0, "along c": 8.6, "normal to the bc plane": "over 50"}, "electron_density_of_states_mass_mₑ": 5.4, "effective_density_of_conduction_states_at_300_K_per_cm3": 3.2e+20, "conduction_bottom_at": "near k = (0, 0.5, 0.5)", "distance_to_the_next_conduction_band_of_its_spin_eV": 1.31, "distance_to_the_conduction_bottom_of_the_other_spin_eV": 1.54, "hole_mass_mₑ": 24, "hole_masses_by_direction_mₑ": {"at 12° from a": 14, "along b": 34, "at 12° from the normal to the ab plane": 44}, "hole_density_of_states_mass_mₑ": 7.2, "effective_density_of_valence_states_at_300_K_per_cm3": 4.9e+20, "valence_top_at": "Γ", "distance_to_the_next_valence_band_of_its_spin_eV": 0.86, "distance_to_the_valence_top_of_the_other_spin_eV": 1.69}, "structure": {"cell": {"a": 15.997, "b": 9.189, "c": 9.427, "beta": 124.42}, "sites": [["Rb", "2a", 0, 0, 0], ["Rb", "4e", 0.25, 0.25, 0], ["K", "2d", 0, 0.5, 0.5], ["K", "4f", 0.25, 0.25, 0.5], ["Cr", "2c", 0, 0, 0.5], ["Br", "4i", 0.2329, 0, 0.7242], ["Br", "4i", 0.2549, 0, 0.264], ["Br", "8j", 0.0033, 0.2011, 0.3086]], "relaxed_in": "r²SCAN+U+rVV10 (U = 1 eV on Cr)", "starting_structure": "a calculated one from the Alexandria database"}, "ground_state": {"method": "r²SCAN+U+rVV10", "program": "dft", "energy_above_hull_meV_per_atom": 40, "magnetic_order": "ferromagnetic", "kind_of_order_is_decided_in_this_method": false}, "notes_on_the_results": {"notes": ["Electrons, whose edge lies at a point near k = (0, 0.5, 0.5): 4.97 mₑ along b, 8.61 along c and 1100 normal to the bc plane, with a harmonic mean of 9.43. Their density-of-states mass, that of one band with both spins which would hold as many carriers as all their valleys do, is 5.41 mₑ. At the edge's own wavevector, the next band of its spin lies 3.01 eV higher. Among the states within 0.1 eV of the edge, that vertical distance falls to about 1.31 eV. The other spin's edge lies about 1.54 eV higher.", "HSE06 puts the conduction bottom at zone-boundary point k = (0.5, 0.5, −0.5), so the electrons' masses may differ from these.", "The gap of these bands, 1.49 eV, is well under HSE06's, 3.04, but HSE06 can overstate the gaps of such compounds, so either may be the nearer.", "The remaining notes are on the crystal's structure and ground state.", "The crystal's relaxation began in space group R-3m with 15 atoms in the primitive cell, and didn't keep that symmetry.", "The magnetic order is undecided, since the lowest states are too close to rank with confidence. The spins lie 9.2 Å or more apart and hardly couple, so they would be paramagnetic at all but the lowest temperatures."], "on_the_method": {"known_error": "We have no test on magnets or on bands as narrow as its electrons' and holes', whose masses depend strongly on the functional and the U, and whose real carriers often hop as small polarons."}}, "run_times": {"this_property": ["r²SCAN+U+rVV10 single point with band energies, 4 runs (15 atoms, 4×4×4 k-mesh, spin-polarised): from 23 s (bands at 37 k-points) to 96 s (bands at 320 k-points) on 16 vCPUs (Intel Xeon), summing to 4.3 min.", "BoltzTraP2, band interpolation and Boltzmann transport (15 atoms, 2 bands, 189 irreducible k-points): 3 s on 4 vCPUs (AMD EPYC).", "Together these used 69 vCPU-minutes."]}}